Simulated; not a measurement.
{"formula": "Ba3Nb2O2(PO4)4", "space_group": "P-1", "property": "lattice thermal conductivity", "of": {"temperature_K": 300}, "method": {"name": "the phonons' Boltzmann equation with three-phonon, four-phonon and isotope scattering, and wave-like tunnelling between branches, on forces from r²SCAN", "program": "The DFT code, phono3py 4.13 and FourPhonon 1.3, with our own scripts for the force constants", "known_error": "In our test of r²SCAN near 300 K on 7 crystals with such strongly damped phonons, it was typically a factor of 1.4 from the measured value, and mostly too low."}, "notes": ["The conductivity is a mean over directions, for the perfect lattice as it is at 0 K, whether or not that survives to this temperature.", "The force constants were fitted to the forces in 142 randomly displaced supercells, with Born charges found by perturbation theory with r²SCAN.", "The strongest bonds set the cubic forces' share, which says little of a loosely held atom.", "The carriers' medians are weighted by the heat that each mode carries, and that of the free path needn't be the product of the other two. These medians follow whichever modes still carry the heat, so more scattering can raise them.", "Branches are counted from the lowest at each wavevector.", "The phonons' mesh has 225 wavevectors, and a listed mode's share of the heat is that of all its equivalent wavevectors together. The modes nearest Γ also stand for the longer waves that the mesh misses, so their shares, and those of the lowest frequencies, depend on the mesh. The four-phonon rates are sampled at random, so the lifetime and share of a mode that is scattered mostly that way can be far off.", "Tunnelling between branches is in the conductivity, and is left out of the shares of the heat and of the medians.", "The grains' walls are taken to scatter every phonon. The values by axis within one grain have the bulk crystal's tunnelling.", "An element's sites are numbered in the order in which the structure lists them.", "Wavevectors q are in the reciprocal axes of the conventional cell.", "The remaining notes are on the crystal's structure and ground state.", "In a wide-gap oxide of Ti, V, Nb, Ta, Mo or W, the gap in r²SCAN is typically 0 to 15% below the measured edge of absorption, by our tests."], "caution": "Some of these results are doubtful; see the notes after them.", "structure": {"cell": {"a": 4.943, "b": 8.986, "c": 9.564, "alpha": 87.42, "beta": 79.97, "gamma": 78.92}, "sites": [["Ba", "1a", 0, 0, 0], ["Ba", "2i", 0.5056, 0.7706, 0.4067], ["Nb", "2i", 0.2339, 0.6162, 0.7714], ["P", "2i", 0.2034, 0.6306, 0.1396], ["P", "2i", 0.3188, 0.1232, 0.2793], ["O", "2i", 0.034, 0.7525, 0.2406], ["O", "2i", 0.0462, 0.1871, 0.2169], ["O", "2i", 0.0652, 0.4902, 0.1396], ["O", "2i", 0.249, 0.0676, 0.4304], ["O", "2i", 0.232, 0.5691, 0.5956], ["O", "2i", 0.2558, 0.6919, 0.9878], ["O", "2i", 0.4677, 0.2608, 0.2865], ["O", "2i", 0.4881, 0.5718, 0.1913], ["O", "2i", 0.4935, 0.0011, 0.1797]], "relaxed_in": "r²SCAN", "starting_structure": "a measured one from the Crystallography Open Database"}, "values": {"conductivity_W_per_m_K": 0.89, "conductivity_by_axis_W_per_m_K": {"a": 1.1, "b": 0.75, "c": 0.82}, "principal_conductivities_W_per_m_K": [0.69, 0.84, 1.1], "isotopically_pure_conductivity_W_per_m_K": 0.89, "conductivity_in_100_nm_grains_W_per_m_K": 0.84, "conductivity_by_axis_within_one_100_nm_grain_W_per_m_K": {"a": 1.1, "b": 0.72, "c": 0.77}, "frequency_below_which_heat_is_carried_in_100_nm_grains_cm-1": {"50%": 60, "90%": 389}, "percent_of_heat_by_the_lowest_three_branches_in_100_nm_grains": 46, "lattice_thermal_diffusivity_mm2_per_s": 0.48, "isochoric_heat_capacity_MJ_per_m3_K": 1.87, "heat_carriers": {"median_free_path_nm": 2.3, "median_speed_km_per_s": 2.0, "median_lifetime_ps": 1.4, "percent_of_heat_capacity_that_carries_half_the_heat": 1.8}, "frequency_below_which_heat_is_carried_cm-1": {"50%": 50, "90%": 370}, "percent_of_heat_by_frequency_cm-1": {"0 to 100": 66, "100 to 200": 10, "200 to 300": 6, "300 to 400": 9, "400 to 500": 2, "500 to 600": 1, "600 to 700": 1, "over 700": 4}, "percent_of_heat_by_branch": {"1": 18, "2": 21, "3": 12, "4": 4, "5": 2, "6": 2, "7 to 81": 42}, "modes_that_carry_the_most_heat": [{"branch": 3, "at": "q = (0, 0, 1/5)", "equivalent_wavevectors": 2, "frequency_cm-1": 33, "speed_km_per_s": 4.4, "lifetime_ps": 6.3, "percent_of_heat": 3.5}, {"branch": 2, "at": "q = (1/9, 0, 0)", "equivalent_wavevectors": 2, "frequency_cm-1": 22, "speed_km_per_s": 2.6, "lifetime_ps": 13, "percent_of_heat": 2.7}, {"branch": 2, "at": "q = (0, 0, 1/5)", "equivalent_wavevectors": 2, "frequency_cm-1": 20, "speed_km_per_s": 2.7, "lifetime_ps": 13, "percent_of_heat": 2.7}, {"branch": 3, "at": "q = (1/9, 0, 0)", "equivalent_wavevectors": 2, "frequency_cm-1": 36, "speed_km_per_s": 4.0, "lifetime_ps": 5.1, "percent_of_heat": 2.5}, {"branch": 1, "at": "q = (1/9, 0, 0)", "equivalent_wavevectors": 2, "frequency_cm-1": 19, "speed_km_per_s": 2.4, "lifetime_ps": 13, "percent_of_heat": 2.2}, {"branch": 1, "at": "q = (0, 0, 1/5)", "equivalent_wavevectors": 2, "frequency_cm-1": 12, "speed_km_per_s": 2.0, "lifetime_ps": 17, "percent_of_heat": 2.0}, {"branch": 3, "at": "q = (1/9, 1/5, 0)", "equivalent_wavevectors": 2, "frequency_cm-1": 37, "speed_km_per_s": 3.3, "lifetime_ps": 5.0, "percent_of_heat": 1.6}, {"branch": 2, "at": "q = (0, 1/5, 0)", "equivalent_wavevectors": 2, "frequency_cm-1": 20, "speed_km_per_s": 2.5, "lifetime_ps": 8.0, "percent_of_heat": 1.5}], "heat_capacity_weighted_anharmonic_linewidth_percent_of_frequency": 5.7, "cubic_forces_at_classical_thermal_displacements_percent_of_harmonic": 14, "four_phonon_percent_of_heat_carrying_phonons_scattering": 22, "tunnelling_percent_of_conductivity": 41}, "ground_state": {"method": "r²SCAN", "program": "dft", "energy_above_hull_meV_per_atom": 0, "magnetic_order": "none"}, "notes_on_the_results": {"notes": ["The direction of the lowest principal value lies 35° from the normal to a and c.", "The conductivity would be 21% higher without four-phonon scattering, and unchanged in the relaxation-time approximation.", "Our own correction for the longest sound waves, which phono3py's mesh samples poorly, gives 8% of the conductivity.", "Tunnelling isn't calculated again for the mean values without four-phonon scattering, with one isotope of each element and in grains, but is held at 0.36 W/(m K).", "By the fitted force constants, the lowest optical mode at Γ is 44 cm⁻¹, with 75% of its kinetic energy on Ba (75% on Ba2) and 13% on O; and the lowest mode of the waves that double the cell, at q = (1/2, 0, 1/2), is 11 cm⁻¹, with 61% of its kinetic energy on Ba (38% on Ba1 and 23% on Ba2) and 30% on O. Under 40 cm⁻¹ the fit can be off by tens of cm⁻¹, and can hide a weak instability.", "At 300 K its phonons are strongly damped. Heat then also shifts their frequencies, which is left out, and can change the value by a third or more.", "In its harmonic spectrum, by frozen waves, a mode at Γ or on the zone's boundary is too soft, beside the calculation's noise, to be sure of its frequency or that it's real."]}, "run_times": {"this_property": ["Drawing of randomly displaced supercells: 6 s on 4 vCPUs (AMD EPYC).", "r²SCAN single point, 146 runs: from 8 s (81 atoms, 4 k-points) to 46 s (135 atoms, 2×2×2 k-mesh) on 16 vCPUs, summing to 45 min.", "r²SCAN DFPT permittivity and Born charges with their ground state (27 atoms, 24 k-points, further k-points of its own for the field's response): 26 s on 16 vCPUs (AMD EPYC).", "phono3py and FourPhonon, phonon Boltzmann transport with three-phonon scattering and randomly sampled four-phonon processes, after a fit of force constants to given forces (27 atoms, 225 three-phonon q-points): 22 min on 16 vCPUs (Intel Xeon).", "Together these used 18 vCPU-hours."]}}